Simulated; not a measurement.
{"formula": "Mn2Ga4O9", "space_group": "C2/c", "property": "altermagnetism and spin splitting", "method": {"name": "r²SCAN+U (U = 1.7 eV on Mn)", "program": "dft", "known_error": "Its classing of a given order agreed with a second analysis for all 137 antiferromagnets in our tests, so it is as sure as the calculated order and structure."}, "notes": ["The remaining notes are on the crystal's structure and ground state.", "In our tests on oxides, the gap in r²SCAN with a U missed measured ones by 0.5 eV on average, and was about as often too wide as too narrow.", "r²SCAN+U can choose the wrong magnetic order, or give one to a crystal that really has none."], "structure": {"cell": {"a": 8.853, "b": 4.926, "c": 13.604, "beta": 93.43}, "sites": [["Mn", "8f", 0.005, 0.0095, 0.1467], ["Ga", "8f", 0.1665, 0.4964, 0.5215], ["Ga", "8f", 0.1688, 0.4904, 0.8133], ["O", "4e", 0, 0.7082, 0.25], ["O", "8f", 0.0101, 0.3538, 0.4186], ["O", "8f", 0.1555, 0.1723, 0.2406], ["O", "8f", 0.1613, 0.188, 0.9177], ["O", "8f", 0.1948, 0.1528, 0.5835]], "relaxed_in": "r²SCAN+U (U = 1.7 eV on Mn)", "starting_structure": "a calculated one from the Alexandria database"}, "values": {"is_altermagnet": false, "largest_spin_moment_within_a_sphere_μB": 3.35, "best_other_order_less_best_altermagnet_meV_per_magnetic_atom": -1.8}, "ground_state": {"method": "r²SCAN+U", "program": "dft", "energy_above_hull_meV_per_atom": 52, "magnetic_order": "antiferromagnetic"}, "notes_on_the_results": {"notes": ["In the calculated order, spins are opposed in all of the Mn–Mn pairs at 2.82 Å and in all at 3.99 Å. The real crystal's pattern can be another.", "It isn't an altermagnet, since a translation takes one spin's atoms to the other's, which makes the two spins' bands the same at every k-point. Of the orders that were searched, the best altermagnet lies 1.8 meV per Mn higher. That compares the best order of each sort on the structure and k-points of the search's rougher runs, and so leaves out what each gains by relaxing.", "The remaining notes are on the crystal's structure and ground state.", "The crystal's relaxation began in space group P-1 with 30 atoms in the primitive cell, and ended within 0.03 Å of the higher symmetry of space group C2/c."]}}